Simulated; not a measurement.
{"formula": "HfTi5", "space_group": "Immm", "property": "orbital make-up of the electronic states", "method": {"name": "r²SCAN, with Löwdin's projections of the states", "program": "our DFT code", "known_error": "In our tests on 61 crystals, our DFT code and VASP agreed within 0.05 eV on a centre and 1 point on a share nine times in ten, but another choice of orbitals often changes a share by 10 to 60% of itself, and typically moves a centre by 0.1 eV, or by 0.3 for an early metal's d and 0.7 for a metal's p."}, "notes": ["Our DFT code projects the states on free atoms' orbitals, made orthogonal by Löwdin's method, and our own script averages over energy, so counts and shares are approximate.", "A shell's centre is the mean energy of the middle 80% of its filled states, over all its element's atoms, and its marks are the means around their 10% and 90% points. Its count includes its share of the bonds, so a formally empty shell has one too.", "Energies are from the Fermi level, and states are counted down to −17 eV. A shell may have gaps between its marks, so its centre is a mean and needn't be a level. Weight in a distant band can pull a mark far out, and the centre too.", "Densities of states are of both spins, and are converged to about 5%, except beside narrow peaks and in dips. Those at the Fermi level are averaged over about 0.1 eV, so beside a steep edge they take in its tail.", "The rest of the states lies in shells that aren't named, such as most elements' outer s, or in no orbital, as between the atoms. Most metals' empty p shells aren't projected on, so their neighbours' counts and shares take in part of that weight.", "These states are calculated without spin–orbit coupling, which would split Hf 5d."], "caution": "The crystal's structure or ground state is in some doubt; see the notes after the results.", "values": {"filled_shells": {"Hf 5d": {"electrons_per_atom": 3.2, "centre_eV": -1.76, "lower_mark_eV": -2.9, "upper_mark_eV": -0.7}, "Ti 3d": {"electrons_per_atom": 2.9, "centre_eV": -1.34, "lower_mark_eV": -2.6, "upper_mark_eV": -0.5}}, "states_at_the_fermi_level_per_eV_per_atom": 0.64, "mean_states_per_eV_per_atom_in_ranges_from_the_fermi_level": {"−1.5 to 0 eV": 1.25, "−0.3 to 0 eV": 0.46, "0 to 0.3 eV": 1.1, "0 to 1.5 eV": 1.7}, "shares_at_the_fermi_level_percent": {"Ti 3d": 76, "Hf 5d": 11, "the rest": 13}, "states_at_the_fermi_level_per_eV_per_atom_of_its_element": {"Hf 5d": 0.43, "Ti 3d": 0.58}}, "structure": {"cell": {"a": 4.677, "b": 5.753, "c": 8.118}, "sites": [["Hf", "2a", 0, 0, 0], ["Ti", "2d", 0.5, 0, 0.5], ["Ti", "8l", 0, 0.2482, 0.3333]], "relaxed_in": "r²SCAN", "starting_structure": "a calculated one from the Alexandria database"}, "ground_state": {"method": "r²SCAN", "program": "our DFT code", "energy_above_hull_meV_per_atom": 6, "magnetic_order": "antiferromagnetic"}, "notes_on_the_results": {"notes": ["Within 1.5 eV of the Fermi level the density of states, per eV and atom and averaged over about 0.1 eV, is highest (3.07) at +1.25 eV. It stays above half of that from +0.78 to +1.48 eV. Within 1.5 eV of the Fermi level it is lowest (0.42) at −0.20 eV.", "The remaining notes are on the crystal's structure and ground state.", "Only some starts reach its moments, and DFT often gives such a metal moments that the real one lacks, so this one's may not be real."]}, "run_times": {"this_property": ["Our DFT code, r²SCAN single point with density of states (6 atoms, 10×10×10 k-mesh, 18×18×18 k-mesh for the density of states, spin-polarised): 1.9 min on 16 vCPUs (AMD EPYC)."]}}